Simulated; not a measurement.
{"formula": "CrSn2Se4", "space_group": "Pbam", "property": "plasma frequency and Fermi velocity", "method": {"name": "r²SCAN", "program": "The DFT code and BoltzTraP2 26.3.1", "known_error": "In our tests on 28 metals, its plasma frequencies missed the measured ones by 13% in the median and were mostly too high, most of all in the magnets Fe and FeSn, at 1.7 and 2.6 times the measured."}, "notes": ["BoltzTraP2 interpolated the bands from 270 irreducible k-points. The sums over the Fermi surface are at 300 K, without spin–orbit coupling. The plasma frequency is Drude's, unscreened. All electrons are taken to have one mean free path λ, which isn't calculated. Correlations that make electrons heavier are left out.", "These are the figures of the magnetic order that is given, and can change much with that order.", "The remaining notes are on the crystal's structure and ground state.", "Without a U, r²SCAN can turn an insulating sulfide or selenide with moments into a metal, as r²SCAN did GaV₄S₈ in our tests, though most such metals had no gap in HSE06 either.", "r²SCAN can give a metal moments that are too large, or that the real one lacks, and can choose the wrong order."], "values": {"plasma_frequency_eV": 1.95, "rms_fermi_velocity_1e5_m_per_s": 3.12, "resistivity_times_mean_free_path_1e-16_ohm_m2": 45.1, "lowest_plasma_frequency_eV": 1.33, "highest_plasma_frequency_eV": 2.2, "resistivity_times_mean_free_path_along_best_axis_1e-16_ohm_m2": 36.1, "resistivity_times_mean_free_path_along_worst_axis_1e-16_ohm_m2": 77.8, "spin_polarisation_of_current_percent": -6}, "structure": {"cell": {"a": 7.295, "b": 12.659, "c": 3.882}, "sites": [["Cr", "2a", 0, 0, 0], ["Sn", "4h", 0.1382, 0.3512, 0.5], ["Se", "4g", 0.1133, 0.8102, 0], ["Se", "4h", 0.2182, 0.0504, 0.5]], "relaxed_in": "r²SCAN", "starting_structure": "a calculated one from the Alexandria database"}, "ground_state": {"method": "r²SCAN", "program": "dft", "energy_above_hull_meV_per_atom": 77, "magnetic_order": "ferromagnetic"}, "notes_on_the_results": {"notes": ["The plasma frequency is 2.20 eV along c, 2.20 along a and 1.33 along b, with a root mean square of 1.95.", "The resistivity times λ is 36.1 × 10⁻¹⁶ Ω m² along a, 38.4 along c and 77.8 along b, with a harmonic mean of 45.1.", "The mean plasma frequency is 1.34 eV for the majority spin and 1.42 eV for the minority spin, which add in squares. In these sums the two spins have 0.25 and 0.14 states per eV and atom, with root-mean-square velocities of 2.66 and 3.82 × 10⁵ m/s. With one relaxation time, the current's spin polarisation is 6%, in favour of the minority spin."]}, "run_times": {"this_property": ["r²SCAN single point with band energies, 5 runs (14 atoms, 288 k-points, spin-polarised): from 32 s (bands at 48 k-points) to 65 s (bands at 320 k-points) on 16 vCPUs (AMD EPYC), summing to 4.3 min.", "BoltzTraP2, band interpolation and Boltzmann transport, 3 runs (14 atoms, 8 bands): from 3 s (120 irreducible k-points) to 4 s (48 irreducible k-points) on 4 vCPUs (AMD EPYC), summing to 10 s.", "Together these used 70 vCPU-minutes."]}}